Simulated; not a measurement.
{"formula": "TaMoGa", "space_group": "I4mm", "property": "Bader charges", "method": {"name": "r²SCAN, with Bader's analysis of the density", "program": "our DFT code", "known_error": "In our tests on over 100 crystals, our DFT code's and VASP's mean charges of an element differed by 0.01 e in the median, and by about 0.3 e at most, in perchlorates, where our DFT code's match a calculation with all the electrons."}, "notes": ["A Bader charge is not an oxidation state: in a salt it's usually smaller, and in an alloy it also counts how the atoms share the space.", "Our own script averages the atoms' charges, and gives any maximum of the density on a bond between two like atoms of a non-metal or metalloid to those atoms.", "Electrons between the atoms, as in an electride, count as an atom's unless the density has a maximum there.", "The values leave out spin–orbit coupling."], "structure": {"cell": {"a": 3.362, "c": 8.577}, "sites": [["Ta", "2a", 0, 0, 0], ["Mo", "2a", 0, 0, 0.3392], ["Ga", "2a", 0, 0, 0.6738]], "relaxed_in": "r²SCAN", "starting_structure": "a calculated one from the Alexandria database"}, "values": {"mean_charges_e": {"Ta": 0.69, "Mo": -0.33, "Ga": -0.36}, "mean_basin_volumes_Å3": {"Ta": 15.7, "Mo": 17.6, "Ga": 15.2}}, "ground_state": {"method": "r²SCAN", "program": "our DFT code", "energy_above_hull_meV_per_atom": 76, "magnetic_order": "none"}, "run_times": {"this_property": ["Our DFT code, r²SCAN single point with Bader charges (3 atoms, 4,608 k-points): 23 s on 4 vCPUs (AMD EPYC)."]}}